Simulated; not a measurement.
{"formula": "Pb4Zr3TiO12", "space_group": "I4mm", "property": "surface energy and band edges", "of": {"face": "(1 0 3)", "terminations": ["2 O, with Pb2O2 at 0.17 Å beneath it as cut", "2 O, with 2 Zr at 0.33 Å beneath it as cut"]}, "method": {"name": "r²SCAN on a slab", "program": "dft"}, "notes": ["The cut breaks 11.4 Pb–O (2.48 to 2.80 Å), 5.7 Zr–O (1.97 to 2.40 Å) and 1.9 Ti–O (1.75 to 2.45 Å) bonds per nm², besides 1.9 Pb–O (2.92 Å) contacts, for the two new faces together.", "The slab's two sides differ, so its energy and stress are their means, and any pair of numbers is in the order of the terminations.", "The slab is bare and stoichiometric. A learned potential (PET-OMat) chose its cut.", "The values leave out spin–orbit coupling.", "The remaining notes are on the crystal's structure and ground state.", "The gap in r²SCAN is typically 20 to 30% too narrow, by our tests.", "With spin–orbit coupling a gap in r²SCAN is usually too narrow, so it needn't be nearer the real one than the gap without."], "caution": "Some of these results are doubtful; see the notes after them.", "values": {"mean_surface_energy_J_per_m2": null, "ionisation_energy_eV": null, "electron_affinity_eV": null}, "structure": {"cell": {"a": 8.148, "c": 8.56}, "sites": [["Pb", "8c", 0.2385, 0.2385, 0], ["Zr", "2a", 0, 0, 0.2901], ["Zr", "4b", 0, 0.5, 0.2836], ["Ti", "2a", 0, 0, 0.774], ["O", "2a", 0, 0, 0.0598], ["O", "2a", 0, 0, 0.57], ["O", "4b", 0, 0.5, 0.0535], ["O", "8d", 0.2405, 0, 0.8204], ["O", "8d", 0.2511, 0, 0.3276]], "relaxed_in": "r²SCAN", "starting_structure": "an ordered model of a disordered alloy, made by putting other elements into a structure from the Materials Project or the Crystallography Open Database and relaxing it with the learned potential PET-OMat", "slab": {"atoms": 120, "thickness_A": 16.2, "surface_cell": {"a": 8.15, "b": 13.58, "gamma": 72.5}}}, "ground_state": {"method": "r²SCAN", "program": "dft", "energy_above_hull_meV_per_atom": 40, "magnetic_order": "none"}, "notes_on_the_results": {"notes": ["As cut, the slab has an electric field inside, from a polar cut or from charge that passes between its sides, and it wasn't relaxed. Another termination of this face needn't have one. Such a field tilts a slab's levels, and makes its energy depend on its thickness. So its figures are unreliable, and none is given as a value.", "The remaining notes are on the crystal's structure and ground state.", "Another structure of this formula, one from the Materials Project in space group Pm, lies 9 meV per atom below the crystal."], "on_the_method": {"known_error": "None applies, since it gives no value."}}, "run_times": {"this_property": ["The learned potential PET-OMat, first guess at the structure, which DFT may not use (20 atoms): 18 s on 4 vCPUs (Intel Xeon).", "The learned potential PET-OMat, screening and relaxations of candidate slabs, 5 runs (at most 128 atoms): from 3.0 min (1 face) to 14 min (12 faces) on 16 vCPUs, summing to 30 min.", "r²SCAN single point, 20 runs: from 14 s (60 atoms, 4 k-points, cell with vacuum) to 8.3 min (120 atoms, 28 k-points, cell with vacuum) on 16 vCPUs, summing to 48 min.", "r²SCAN single point, 6 runs: from 19 s (20 atoms, 54 k-points) to 56 s (40 atoms, 30 k-points) on 4 vCPUs (AMD EPYC), summing to 3.5 min.", "r²SCAN relaxation in a fixed cell, 6 runs (4 k-points, cell with vacuum): from 33 s (60 atoms, 7 steps) to 3.5 min (140 atoms, 10 steps) on 16 vCPUs (AMD EPYC), summing to 11 min.", "r²SCAN single point with band energies, 3 runs (cell with vacuum): from 2.5 min (100 atoms, 9 k-points, bands at 16 k-points) to 4.7 min (140 atoms, 6 k-points, bands at 17 k-points) on 16 vCPUs (AMD EPYC), summing to 9.9 min.", "r²SCAN single point with band energies, 2 runs (20 atoms, bands at 1 k-point): 13 s (3×3×3 k-mesh) and 16 s (32 k-points) on 4 vCPUs (AMD EPYC).", "HSE06 single point with band energies (20 atoms, 32 k-points, bands at 1 k-point): 26 s on 16 vCPUs (AMD EPYC).", "HSE06 single point, 2 runs (60 atoms, 4 k-points, cell with vacuum): 21 to 28 min each on 16 vCPUs (AMD EPYC).", "Together these used 40 vCPU-hours.", "These runs were for 7 cuts of its faces together."]}}